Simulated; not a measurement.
{"formula": "La2Rh4Sn3", "space_group": "Cmce", "property": "Bader charges", "method": {"name": "r²SCAN, with Bader's analysis of the density", "program": "our DFT code", "known_error": "In our tests on over 100 crystals, our DFT code's and VASP's mean charges of an element differed by 0.01 e in the median, and by about 0.3 e at most, in perchlorates, where our DFT code's match a calculation with all the electrons."}, "notes": ["Sites are numbered by element in the order of the structure's list, and are given only where an element's atoms differ by 0.05 e or more.", "A Bader charge is not an oxidation state: in a salt it's usually smaller, and in an alloy it also counts how the atoms share the space.", "Our own script averages the atoms' charges, and gives any maximum of the density on a bond between two like atoms of a non-metal or metalloid to those atoms.", "Electrons between the atoms, as in an electride, count as an atom's unless the density has a maximum there.", "The values leave out spin–orbit coupling."], "values": {"mean_charges_e": {"La": 1.46, "Rh": -0.89, "Sn": 0.22}, "charges_of_unlike_sites_e": {"Rh1": -0.84, "Rh2": -0.94, "Sn1": 0.08, "Sn2": 0.28}, "mean_basin_volumes_Å3": {"La": 21.3, "Rh": 20.7, "Sn": 20.1}}, "structure": {"cell": {"a": 6.127, "b": 16.595, "c": 7.303}, "sites": [["La", "8f", 0, 0.1042, 0.4274], ["Rh", "8e", 0.25, 0.4255, 0.25], ["Rh", "8f", 0, 0.1719, 0.0229], ["Sn", "4a", 0, 0, 0], ["Sn", "8e", 0.25, 0.2643, 0.25]], "relaxed_in": "r²SCAN", "starting_structure": "a calculated one from the Open Quantum Materials Database"}, "ground_state": {"method": "r²SCAN", "program": "our DFT code", "energy_above_hull_meV_per_atom": 1, "magnetic_order": "none"}, "run_times": {"this_property": ["Our DFT code, r²SCAN single point with Bader charges (18 atoms, 240 k-points): 26 s on 16 vCPUs (AMD EPYC)."]}}